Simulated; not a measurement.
{"property": "how strain changes a hop's barrier", "host": "zinc-blende BN", "formula": "BN", "defect": "an interstitial F", "symbol": "F_i", "method": "Plane-wave PAW DFT, in a supercell of 256 sites with one k-point away from Γ, Gaussian smearing of 0.01 eV and no symmetry, at 0 K and without vibrations, dispersion or spin–orbit coupling. The starts are the lowest form and the highest saddle of the lowest path for long-range travel that a search with elastic bands had found in r²SCAN, without strain and with an older build. r²SCAN relaxed the atoms to 0.005 eV/Å without strain, and to 0.01 at each strain of the series. The saddle, to twice those forces, came from a minimum-mode search that tested its curvature and order once but not its ends, and was mostly followed by relaxations across that mode and our own Newton steps along it. HSE06, PBEsol and DD-r²SCAN each moved the atoms again, without strain. Each method has its own lattice and elastic constants, and its cutoff's middle is 570 eV in r²SCAN, 510 eV in HSE06, 510 eV in PBEsol and 570 eV in DD-r²SCAN. DD-r²SCAN is a dielectric-dependent global hybrid on r²SCAN, whose 22.4% of exact exchange is the inverse of r²SCAN's optical permittivity. Each relaxed cell was searched for lower electronic states. A strained one starts from the unstrained structure and magnetic order, so another form may come lower under strain. Dipoles come from the stress less the perfect supercell's, averaged over the defect's own symmetry. Charged formation energies have Kumagai and Oba's correction, with r²SCAN's static permittivity and its slope in the strain. Their dipoles take the band edge's own slope, in place of the program's estimated offset. A barrier is a plain difference of energies.", "known_error": "This kind missed its check against measurements. The main methods missed five measured migration volumes, all small, by 93% of their mean size on average. Only one was in a host with a gap, germanium, where r²SCAN has the right sign but over twice the size. No saddle's anisotropy was checked. A migration volume can depend on the supercell's size, mostly in oxides and Ge. In r²SCAN a larger supercell changed 13 of 77 migration volumes by over 10% and 0.5 Å³, with a median of 19% among those. Ten of them were among the 32 in oxides, and two among the five in Ge.", "definitions": "Strain and stress are positive in tension. The conventional cell's a lies along x and its b in the plane of x and y, and tensors are listed as xx, yy, zz, yz, xz and xy. The elastic dipole is minus the formation energy's slope in the strain, with the atoms' chemical potentials fixed. The relaxation volume is that energy's slope in the pressure, where 1 Å³ is 6.24 meV/GPa. It's the crystal's change of volume at a fixed number of sites. An atom's listed neighbours are only its nearest, and may leave out bonds that are over about a tenth longer. A charged defect's values depend on where its electrons go, and have the Fermi level tied to the valence band's top unless they name the conduction band. Where a strain splits either edge, dipoles and slopes take its mean. The barrier is the saddle's energy over the lowest form's, which needn't lie beside it, and leaves out the defect's formation. The migration dipole is the saddle's less the mean over the lowest form's orientations, and a positive migration volume means that pressure raises the barrier. Under biaxial strain the crystal is a film on the named plane with a free face, and under uniaxial stress a bar along the named direction with free sides, both by linear elasticity. Slopes are for the printed orientation under each equivalent plane or direction. The series takes at each sign the one that lowers the energy most, as if the defect could turn, and does so for the form and the saddle separately, so it gives the easiest copy of this hop, which needn't be enough for long-range travel. The barrier's slopes hold only while a strain splits the lowest form's orientations by less than kT.", "notes": ["In the search its energy depended noticeably on the supercell's size.", "This charge needn't be the stable one at a given Fermi level.", "PBEsol has no value for the saddle, since its spin was shared out differently.", "In r²SCAN the search for lower electronic states lowered the saddle by 0.07 eV, and the values are for that lower state."], "host_crystal": {"space_group": "F-43m", "a_b_c_Å": {"r²SCAN": [3.61, 3.61, 3.61], "HSE06": [3.596, 3.596, 3.596], "PBEsol": [3.606, 3.606, 3.606], "DD-r²SCAN": [3.592, 3.592, 3.592]}, "volume_per_atom_Å3": {"r²SCAN": 5.88, "HSE06": 5.81, "PBEsol": 5.86, "DD-r²SCAN": 5.79}, "bulk_modulus_GPa": {"r²SCAN": 390, "HSE06": 404, "PBEsol": 386, "DD-r²SCAN": 411}, "elastic_constants_in_r²SCAN_GPa": {"C11": 823, "C12": 174, "C44": 467}, "band_gap_eV": {"r²SCAN": 5.0, "HSE06": 5.8, "PBEsol": 4.29, "DD-r²SCAN": 6.7}, "gap_under_pressure_meV_per_GPa": {"r²SCAN": 3.3, "HSE06": 3.3, "PBEsol": 2.7, "DD-r²SCAN": 3.8}}, "lowest_form": {"charge": 1, "net_spin_μB": 0, "structure_in_r²SCAN": {"point_group_within_0.04_Å": "m", "in_words": "One F lies between the sites, with 1 N at 1.37 Å and 1 B at 1.38 Å. One N has 1 F at 1.37 Å and 3 B at 1.51 to 1.60 Å, and lies 0.53 Å from a site of N, which in the perfect crystal has 4 neighbours at a mean 1.56 Å. The host's other largest moves are B by 0.50 Å.", "nearest_atoms_Å": ["N -0.18 -0.47 -0.47", "F 0.18 0.47 0.47", "B 1.28 1.05 1.05", "B 1.00 -1.14 -1.14", "B -0.95 -1.20 0.72", "B -0.95 0.72 -1.20"]}, "Bader_charges_and_volumes_in_r²SCAN": "F -0.59 e and 6.2 Å³; N -1.14 e and 7.8 Å³; the perfect host's B +2.26 e and 1.5 Å³; the perfect host's N -2.26 e and 10.3 Å³", "elastic_dipole_eV": {"r²SCAN": [26.5, 25.6, 25.6, 16.2, 14.4, 14.4], "HSE06": [26.3, 25.7, 25.7, 16.2, 14.5, 14.5], "PBEsol": [25.9, 24.8, 24.8, 15.4, 13.6, 13.6], "DD-r²SCAN": [26.7, 26.0, 26.0, 16.7, 14.9, 14.9]}, "relaxation_volume_Å3": {"r²SCAN": 10.6, "HSE06": 10.3, "PBEsol": 10.4, "DD-r²SCAN": 10.2}, "relaxation_volume_with_the_Fermi_level_at_the_conduction_band_Å3": {"r²SCAN": 11.2, "HSE06": 10.8, "PBEsol": 10.9, "DD-r²SCAN": 10.8}}, "saddle": {"charge": 1, "net_spin_μB": 0, "structure_in_r²SCAN": {"point_group_within_0.04_Å": "mm2", "in_words": "One F lies between the sites, with 1 B at 1.29 Å. One B has 1 F at 1.29 Å and 2 N at 1.41 Å, and lies 0.54 Å from a site of B, which in the perfect crystal has 4 neighbours at a mean 1.56 Å. The host's other largest moves are N by 0.48 Å and N by 0.48 Å. The largest moments, in μB, are -0.49 on N and 0.49 on N.", "nearest_atoms_Å": ["B 0.00 0.00 -0.65", "F 0.00 0.00 0.65", "N 0.93 0.93 -1.14", "N -0.93 -0.93 -1.14", "N 1.21 -1.21 1.03", "N -1.21 1.21 1.03"]}, "Bader_charges_and_volumes_in_r²SCAN": "F -0.67 e and 6.5 Å³; B +2.38 e and 1.3 Å³", "elastic_dipole_eV": {"r²SCAN": [28.6, 28.6, 38.1, 0.0, 0.0, -18.3], "HSE06": [29.1, 29.1, 38.7, 0.0, 0.0, -18.0], "DD-r²SCAN": [29.9, 29.9, 40.1, 0.0, 0.0, -18.7]}, "relaxation_volume_Å3": {"r²SCAN": 13.0, "HSE06": 12.8, "DD-r²SCAN": 13.0}, "relaxation_volume_with_the_Fermi_level_at_the_conduction_band_Å3": {"r²SCAN": 13.6, "HSE06": 13.3, "DD-r²SCAN": 13.6}}, "hop": {"largest_moves_between_its_ends": "F by (-0.6, 0.6, 0.0) Å and B by (0.6, -0.6, 0.0) Å", "barrier_eV": {"r²SCAN": 1.43, "HSE06": 1.85, "DD-r²SCAN": 1.64}, "migration_dipole_eV": {"r²SCAN": [2.7, 2.7, 12.1, 0.0, 0.0, -18.3], "HSE06": [3.3, 3.3, 12.8, 0.0, 0.0, -18.0], "DD-r²SCAN": [3.6, 3.6, 13.9, 0.0, 0.0, -18.7]}, "migration_volume_Å3": {"r²SCAN": 2.4, "HSE06": 2.6, "DD-r²SCAN": 2.7}, "slopes_of_the_barrier": {"meV_per_%_of_biaxial_strain": {"(0 0 1)": {"r²SCAN": -3, "HSE06": -9, "DD-r²SCAN": -12}, "(0 1 0), (1 0 0)": {"r²SCAN": -137, "HSE06": -146, "DD-r²SCAN": -159}}, "meV_per_%_of_strain_under_uniaxial_stress": {"[1 1 0]": {"r²SCAN": 180, "HSE06": 174, "DD-r²SCAN": 179}, "[1 -1 0]": {"r²SCAN": -183, "HSE06": -182, "DD-r²SCAN": -192}, "[1 0 -1], [0 1 1], [0 1 -1], [1 0 1]": {"r²SCAN": -69, "HSE06": -74, "DD-r²SCAN": -80}}}, "classical_rates_with_an_assumed_prefactor_of_1e13_per_s": {"at_400_°C": {"log10_of_hops_per_s": {"r²SCAN": 2.3, "HSE06": -0.9, "DD-r²SCAN": 0.7}, "factor_at_1_GPa_of_pressure": {"r²SCAN": 0.77, "HSE06": 0.76, "DD-r²SCAN": 0.74}, "range_of_the_methods_in_decades": 3.2}}}, "agreement_of_the_methods": "Each of the defect's volumes and slopes has 3 to 4 methods. Of the 10 that aren't close to zero, they agree on every sign, and their range is a median 4% of the largest size.", "series_in_r²SCAN": {"hydrostatic_pressure": {"volume_change_%": [-1.5, 0.0, 1.5], "pressure_GPa": [6.04, 0.0, -5.69], "lowest_form": {"mean_distance_from_F_to_its_1_nearest_N_Å": [1.363, 1.369, 1.374]}, "saddle": {"mean_distance_from_F_to_its_1_nearest_B_Å": [1.288, 1.289, 1.291]}, "barrier_eV": [1.514, 1.426, 1.338]}, "biaxial_strain_on_(0 0 1)_unless_another_is_named": {"strain_%": [-2.0, -1.0, 0.0, 1.0, 2.0], "stress_GPa": [-19.91, -9.59, 0.0, 8.9, 17.17], "volume_change_per_unit_strain": 1.58, "lowest_form": {"plane": ["(1 0 0)", "(1 0 0)", null, "(0 0 1)", "(0 0 1)"], "mean_distance_from_F_to_its_1_nearest_N_Å": [1.358, 1.363, 1.369, 1.375, 1.381]}, "saddle": {"plane": ["(0 0 1)", "(0 0 1)", null, "(0 1 0)", "(0 1 0)"], "mean_distance_from_F_to_its_1_nearest_B_Å": [1.288, 1.289, 1.289, 1.291, 1.293]}, "barrier_eV": [1.44, 1.435, 1.426, 1.29, 1.146]}, "uniaxial_stress_along_[1 1 0]_unless_another_is_named": {"strain_%": [-1.0, 0.0, 1.0], "stress_GPa": [-9.6, 0.0, 8.99], "volume_change_per_unit_strain": 0.79, "lowest_form": {"direction": ["[0 1 -1]", null, "[0 1 1]"], "mean_distance_from_F_to_its_1_nearest_N_Å": [1.369, 1.369, 1.374]}, "saddle": {"direction": ["[1 1 0]", null, "[1 -1 0]"], "mean_distance_from_F_to_its_1_nearest_B_Å": [1.289, 1.289, 1.289]}, "barrier_eV": [1.413, 1.426, 1.396]}}, "run_times": ["r²SCAN relaxation and search for lower states of the perfect supercell, in the DFT code (256 atoms): 100 s on 8 vCPUs (AMD EPYC).", "r²SCAN relaxation and search for lower states, in the DFT code (257 atoms): 201 s on 8 vCPUs (Intel Xeon).", "r²SCAN relaxations and searches for lower states under strain of the perfect supercell, in the DFT code, 8 runs (256 atoms): 153 to 431 s each on 8 vCPUs (AMD EPYC).", "r²SCAN relaxations and searches for lower states under strain, in the DFT code (257 atoms): 1,103 s on 8 vCPUs (Intel Xeon).", "r²SCAN saddle search and search for lower states, in the DFT code (257 atoms): 1,276 s on 8 vCPUs (Intel Xeon).", "r²SCAN saddle searches and searches for lower states under strain, in the DFT code (257 atoms): 1,900 s on 8 vCPUs (Intel Xeon).", "HSE06 relaxation and search for lower states of the perfect supercell, in the DFT code (256 atoms): 29 s on one H200.", "HSE06 relaxation and search for lower states, in the DFT code (257 atoms): 31 s on one H100.", "HSE06 saddle search and search for lower states, in the DFT code (257 atoms): 31 s on one H100.", "PBEsol relaxation and search for lower states of the perfect supercell, in the DFT code (256 atoms): 63 s on 8 vCPUs (AMD EPYC).", "PBEsol relaxation and search for lower states, in the DFT code (257 atoms): 164 s on 8 vCPUs (Intel Xeon).", "PBEsol saddle search and search for lower states, in the DFT code (257 atoms): 298 s on 8 vCPUs (Intel Xeon).", "DD-r²SCAN relaxation and search for lower states of the perfect supercell, in the DFT code (256 atoms): 29 s on one H200.", "DD-r²SCAN relaxation and search for lower states, in the DFT code (257 atoms): 43 s on one H100.", "DD-r²SCAN saddle search and search for lower states, in the DFT code (257 atoms): 38 s on one H100."]}